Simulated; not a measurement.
{"material": "amorphous Ta₃₆Ti₂₉Nb₂₈Te₇ oxide", "family": "optical oxide films and glasses", "design": {"base": "Ta", "second": "Ti", "second_percent": 29, "third": "Nb", "third_percent": 28, "fourth": "Te", "fourth_percent": 7}, "nominal_atomic_percent": {"Nb": 8.43, "O": 69.88, "Ta": 10.84, "Te": 2.11, "Ti": 8.73}, "method": "The learned potential PET-MAD-S 1.6 cooled 6 melts of about 102 atoms (starting temperature 4100 to 4400 K) at 90 to 96 K/ps, with its pressure corrected to DFT's, to 45% of their starting temperature, and then to 300 K in a few ps. r²SCAN+rVV10 then relaxed each glass's atoms and volume at 0 K. Springs kept the hot anions from pairing. So fast a quench leaves more disorder than a real glass has, and the composition may really crystallise or unmix. VASP then calculated the cells in r²SCAN+rVV10 at one k-point, without spin. A cell counts as relaxed if no force is over 0.15 eV/Å. A learned potential proposes how the ions follow a strain or a field, and directions in which it slides are pinned. That can leave one cell's modulus a fifth too high. The moduli are Voigt's averages, an upper bound. Neighbours are counted within 1.32 times the cation's usual distance to its three nearest anions, and their means are over the cations. The mean bond length averages each kind of bond's median. The formation energy is from the elements' crystals and molecules, whose runs had their own cutoff and k-meshes, with no correction. The electrons' responses are plain r²SCAN's. The spectrum is of independent electrons on a finer mesh, with the empty bands raised by HSE06's shift. Tauc's line is fitted where α is 30,000 to 200,000 per cm, and no gap is given where it ends well below the cells' lowest transitions. The index is at 633 nm, from ε∞ in a finite field, with that spectrum's dispersion.", "check_against_measurements": {"summary": "Against measurements on dense films and bulk glasses of oxides and oxynitrides, this method's mean error, and its root-mean-square error in a change, were: density 1% low and 5% (45 cases); Young's modulus 18% low and 21% (29 cases); index 1% high and 3% (34 cases); dielectric constant κ 3% low and 37% (76 cases); Tauc gap 13% low and 23% (31 cases, and 1 with no value). Over amorphous materials of all sorts, they were 1% high and 2% for 50 bond lengths, and 1% high and 13% for 53 coordination numbers. No formation energy or thermal conductivity was compared.", "properties": {"density": {"bar": "met", "least_change_taken_as_resolved": "12%"}, "Young's modulus": {"bar": "missed, with an error in a change of 21% (23% among films), against a bar of 11% and 64% for predicting no change", "least_change_taken_as_resolved": "26%"}, "refractive index": {"bar": "missed, with an error in a change of 4.1% among films, against a bar of 3.5% and 19% for predicting no change", "least_change_taken_as_resolved": "7%"}, "dielectric constant κ": {"bar": "missed, with an error in a change of 37% (45% among films), against a bar of 15% and 90% for predicting no change", "least_change_taken_as_resolved": "57%"}, "Tauc gap": {"bar": "missed, with an error in a change of 23%, against a bar of 9% and 39% for predicting no change", "least_change_taken_as_resolved": "26%"}, "mean bond length": {"bar": "missed, with an error in a change of 2.7% among films, against a bar of 2% and 22% for predicting no change", "least_change_taken_as_resolved": "4%"}, "mean coordination number": {"bar": "missed, with an error in a change of 13% (15% among films), against a bar of 10% and 69% for predicting no change", "least_change_taken_as_resolved": "17%"}}}, "density_g_per_cm3": {"mean": 5.392, "standard_error": 0.07, "cells": 6}, "youngs_modulus_gpa": {"mean": 77.432, "standard_error": 4.582, "cells": 6}, "refractive_index": {"mean": 2.155, "standard_error": 0.03, "cells": 4}, "static_dielectric_constant": {"mean": 22.761, "standard_error": 2.864, "cells": 4}, "tauc_gap_ev": {"mean": 4.168, "standard_error": 0.087, "cells": 4}, "mean_coordination": {"mean": 5.484, "standard_error": 0.058, "cells": 6}, "mean_bond_length_angstrom": {"mean": 1.953, "standard_error": 0.006, "cells": 6}, "formation_energy_ev_per_atom": {"mean": -2.908, "standard_error": 0.01, "cells": 6}, "reuss_lower_bound_on_youngs_modulus_gpa": 66.303, "neighbours": {"Nb": {"O": {"number": 5.654, "median_distance_angstrom": 1.964}}, "O": {"Nb": {"number": 0.689, "median_distance_angstrom": 1.964}, "Ta": {"number": 0.885, "median_distance_angstrom": 1.971}, "Te": {"number": 0.115, "median_distance_angstrom": 1.925}, "Ti": {"number": 0.674, "median_distance_angstrom": 1.923}}, "Ta": {"O": {"number": 5.727, "median_distance_angstrom": 1.971}}, "Te": {"O": {"number": 3.769, "median_distance_angstrom": 1.925}}, "Ti": {"O": {"number": 5.434, "median_distance_angstrom": 1.923}}}, "spectrum": {"note": "Near and below the gap it includes the defect states that so fast a quench leaves.", "photon_energy_ev": [3.2, 3.7, 4.2, 4.7, 5.2, 5.7, 6.2, 6.7, 7.2], "epsilon_2": [0.0, 0.0, 0.091, 0.869, 2.981, 5.097, 5.693, 5.597, 5.283]}, "notes_on_the_results": {"remarks": ["HSE06's highest filled and lowest empty levels at Γ, which may be a defect's, lie 3.86, 4.14, 3.94, 4.29 eV apart in the cells. It puts the six levels on each side of the gap 1.09 eV further apart, on average, than r²SCAN does.", "Tauc's line is fitted to the cells' mean r²SCAN spectrum of independent electrons, raised by that much, where α is 30,000 to 200,000 cm⁻¹. α first reaches 10,000 cm⁻¹ at 4.25 eV and 100,000 cm⁻¹ at 4.80 eV.", "The cells' own indices are 2.212, 2.171, 2.069, 2.166, and those cells' mean density is 5.327 g/cm³."]}, "run_times": ["melt and quench on the learned potential PET-MAD-S 1.6 (with VASP's single points, to correct its pressure), 6 runs (99 to 103 atoms): 4,501 to 12,977 s each on 4 vCPUs (AMD EPYC, Intel Xeon).", "r²SCAN+rVV10 relaxation in VASP, 6 runs (99 to 103 atoms): 997 to 5,837 s each on 16 vCPUs (AMD EPYC, Intel Xeon).", "r²SCAN response to a field in VASP, 4 runs (103 atoms): 1,398 to 3,985 s each on 16 vCPUs (AMD EPYC, Intel Xeon).", "r²SCAN+rVV10 force constants in VASP, 4 runs (103 atoms): 784 to 1,145 s each on 16 vCPUs (AMD EPYC, Intel Xeon).", "r²SCAN+rVV10 elastic constants in VASP, 6 runs (99 to 103 atoms): 1,402 to 1,668 s each on 16 vCPUs (AMD EPYC, Intel Xeon).", "HSE06 levels in VASP, 4 runs (103 atoms): 232 to 419 s each on 16 vCPUs (AMD EPYC, Intel Xeon).", "r²SCAN optical spectrum in VASP, 4 runs (103 atoms): 831 to 1,450 s each on 16 vCPUs (AMD EPYC)."]}